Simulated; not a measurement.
{"formula": "RbScI4", "space_group": "C2/c", "property": "orbital make-up of the electronic states", "method": {"name": "r²SCAN+rVV10, with Löwdin's projections of the states", "program": "our DFT code", "known_error": "In our tests on 61 crystals, our DFT code and VASP agreed within 0.05 eV on a centre and 1 point on a share nine times in ten, but another choice of orbitals often changes a share by 10 to 60% of itself, and typically moves a centre by 0.1 eV, or by 0.3 for an early metal's d and 0.7 for a metal's p."}, "notes": ["Our DFT code projects the states on free atoms' orbitals, made orthogonal by Löwdin's method, and our own script averages over energy, so counts and shares are approximate.", "A shell's centre is the mean energy of the middle 80% of its filled states, over all its element's atoms, and its marks are the means around their 10% and 90% points. Its count includes its share of the bonds, so a formally empty shell has one too.", "Energies are from the valence-band top, and states are counted down to −17 eV. A shell may have gaps between its marks, so its centre is a mean and needn't be a level. Weight in a distant band can pull a mark far out, and the centre too.", "The shares of the highest filled and the lowest empty state are means over any states that are degenerate with them. Those within 0.3 eV can differ, since a flatter band nearby can outweigh that state.", "The rest of the states lies in shells that aren't named, such as most elements' outer s, or in no orbital, as between the atoms. Most metals' empty p shells aren't projected on, so their neighbours' counts and shares take in part of that weight.", "The d shell of Sc is wide enough to take in part of the neighbours' states, so its weight in the filled states can be too high.", "These states are calculated without spin–orbit coupling, which would split I 5p and Rb 4p.", "The remaining notes are on the crystal's structure and ground state.", "The gap of a halide in r²SCAN+rVV10 is typically 25 to 35% too narrow, by our tests.", "With spin–orbit coupling a gap in r²SCAN+rVV10 is usually too narrow, so it needn't be nearer the real one than the gap without."], "structure": {"cell": {"a": 11.195, "b": 15.861, "c": 7.398, "beta": 110.26}, "sites": [["Rb", "4e", 0, 0.2708, 0.25], ["Sc", "4e", 0, 0.9286, 0.25], ["I", "8f", 0.1525, 0.0627, 0.1604], ["I", "8f", 0.1736, 0.1934, 0.7171]], "relaxed_in": "r²SCAN+rVV10", "starting_structure": "a calculated one from the Alexandria database"}, "values": {"filled_shells": {"Rb 4p": {"electrons_per_atom": 6.0, "centre_eV": -10.1, "lower_mark_eV": -10.2, "upper_mark_eV": -10.0}, "Sc 3d": {"electrons_per_atom": 1.6, "centre_eV": null, "lower_mark_eV": null, "upper_mark_eV": -0.8}, "I 5p": {"electrons_per_atom": 5.4, "centre_eV": -1.35, "lower_mark_eV": -2.6, "upper_mark_eV": -0.3}}, "shares_within_0.3_eV_of_the_valence_band_top_percent": {"I 5p": 98, "Sc 3d": 1, "the rest": 1}, "shares_within_0.3_eV_of_the_conduction_band_bottom_percent": {"Sc 3d": 87, "I 5p": 9, "the rest": 4}, "shares_of_the_highest_filled_state_percent": {"I 5p": 98, "Sc 3d": 1, "the rest": 1}, "shares_of_the_lowest_empty_state_percent": {"Sc 3d": 85, "I 5p": 9, "the rest": 6}}, "ground_state": {"method": "r²SCAN+rVV10", "program": "our DFT code", "energy_above_hull_meV_per_atom": 65, "magnetic_order": "none"}, "notes_on_the_results": {"notes": ["Part of Sc 3d lies far down, among the s bands, which pull its lower mark down to −6.6 eV, and can pull its centre too, which comes out at −1.78 eV, so neither is given as a value.", "The highest energy at which Rb 4p holds most of the states is −9.97 eV, and the next band begins 6.70 eV above that."]}, "run_times": {"this_property": ["Our DFT code, r²SCAN+rVV10 single point with density of states (12 atoms, 36 k-points, 392-point k-mesh for the density of states): 43 s on 16 vCPUs (Intel Xeon)."]}}